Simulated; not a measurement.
{"formula": "Na2O", "space_group": "Fm-3m", "property": "Seebeck coefficient against doping and temperature", "of": {"carriers": "electrons"}, "method": {"name": "Boltzmann equation at a constant relaxation time, on r²SCAN's bands with spin–orbit coupling", "program": "The DFT code and BoltzTraP2 26.3.1", "known_error": "In our only tests with gaps over 1 eV in r²SCAN, on three oxides and TiCoSb, whose gaps reach 2.2 eV, it fell short of all 14 measured coefficients, typically by a third."}, "notes": ["BoltzTraP2 interpolated the bands from 119 k-points that symmetry leaves distinct, and misses further points near the edges by about 1 meV.", "Each mass is that of one parabolic band with as many electrons and the same conductivity or Seebeck coefficient.", "While one sign of carrier conducts, the coefficient depends on how the relaxation time changes with energy, and not on its length. The second set of values has scattering in proportion to the density of states, which in doped crystals missed measurements by more, nearly always falling short, and sometimes had the wrong sign.", "The highest power factor is sought among the dopings of 10¹⁷ to 10²¹ per cm³ that give the coefficient the carriers' own sign, and leave the Fermi level within 0.5 eV of the gap.", "Doping only moves the Fermi level in the static crystal's bands, which is crude at 10²¹ per cm³. Phonon drag and polarons are left out, and whether the crystal can be so doped or so heated isn't calculated.", "The remaining notes are on the crystal's structure and ground state.", "The gap in r²SCAN is typically 20 to 30% too narrow, by our tests."], "caution": "Some of these results are doubtful; see the notes after them.", "structure": {"cell": {"a": 5.498}, "sites": [["Na", "8c", 0.25, 0.25, 0.25], ["O", "4a", 0, 0, 0]], "relaxed_in": "r²SCAN", "starting_structure": "a measured one from the Crystallography Open Database"}, "values": {"net_doping_per_cm3": [1e+18, 1e+19, 1e+20, 1e+21], "seebeck_coefficient_microvolt_per_K": {"300 K": [-365, -178, -52, null], "600 K": [-455, -262, -99, null], "900 K": [-510, -314, -137, null]}, "seebeck_coefficient_with_scattering_by_density_of_states_microvolt_per_K": {"300 K": [-315, -137, -31, null], "600 K": [-405, -214, -64, null], "900 K": [-458, -263, -94, null]}, "conductivity_over_relaxation_time_1e18_per_ohm_m_s": {"300 K": [0.075, 0.74, 6.9, null], "600 K": [0.072, 0.72, 6.8, null], "900 K": [0.07, 0.7, 6.6, null]}, "fermi_level_above_the_conduction_band_bottom_eV": {"300 K": [-0.04, 0.03, 0.2, null], "600 K": [-0.14, -0.02, 0.19, null], "900 K": [-0.27, -0.08, 0.17, null]}, "conductivity_mass_in_electron_masses": {"300 K": [0.38, 0.38, 0.41, null], "600 K": [0.39, 0.39, 0.42, null], "900 K": [0.4, 0.41, 0.42, null]}, "seebeck_mass_in_electron_masses": {"300 K": [0.37, 0.37, 0.38, null], "600 K": [0.37, 0.37, 0.38, null], "900 K": [0.38, 0.38, 0.39, null]}, "highest_power_factor_over_relaxation_time_1e10_W_per_m_K2_s": {"300 K": 2.5, "600 K": 6.9, "900 K": 13}, "doping_at_that_power_factor_per_cm3": {"300 K": 2e+19, "600 K": 5e+19, "900 K": 1e+20}, "seebeck_coefficient_at_that_power_factor_microvolt_per_K": {"300 K": -130, "600 K": -135, "900 K": -135}, "gap_of_these_bands_eV": 2.62}, "ground_state": {"method": "r²SCAN", "program": "dft", "energy_above_hull_meV_per_atom": 0, "magnetic_order": "none"}, "notes_on_the_results": {"notes": ["The bands have a gap of 2.62 eV, against a gap of 2.62 eV without spin–orbit coupling.", "Within 0.3 eV of their bottom, the conduction bands have minima at Γ (one valley).", "A null Seebeck coefficient at one doping is where the Fermi level would lie over 0.5 eV beyond the gap, which wasn't calculated."]}, "run_times": {"this_property": ["r²SCAN+SOC single point with band energies, 3 runs (3 atoms, 6×6×6 k-mesh): from 5 s (bands at 8 k-points) to 7 s (bands at 94 k-points) on 4 vCPUs (Intel Xeon), summing to 19 s.", "BoltzTraP2, band interpolation and Boltzmann transport (3 atoms, 4 bands, 119 irreducible k-points): 10 s on 4 vCPUs (Intel Xeon).", "BoltzTraP2, band interpolation and search for valleys (3 atoms, 4 bands, 119 irreducible k-points): 5 s on 4 vCPUs (Intel Xeon).", "Together these used 2.3 vCPU-minutes."]}}